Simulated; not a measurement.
{"formula": "MgIrIn", "space_group": "Fddd", "property": "optical response and colour of a metal", "method": {"name": "r²SCAN", "program": "dft", "known_error": "In our tests on 21 metals, its reflectance near 633 nm missed the measured one by 4 percentage points in the median, but by 19 to 28 in copper, TiN and AuAl₂, and in an earlier test by 38 in VN."}, "notes": ["The spectrum is that of independent particles, without local fields or spin–orbit coupling. The free electrons' damping isn't calculated, but taken as 0.1 eV. The transitions between bands are smeared by 0.1 eV, and their lifetimes, which would smooth peaks and dips, are left out.", "A reflectance is a flat surface's at normal incidence, and the colour is that of its mirror reflection in daylight. They and ε are means over polarisations. The film is free-standing and has that mean ε, and the sunlight is AM1.5G. The sphere is far smaller than the wavelength, and a value for a range is a mean over photon energy.", "The lowest plasmon is taken as the first energy at which ε₁ rises through zero with an ε₂ under 2, or under 5 if that zero is sharp. The strongest peak of energy loss can lie far higher. Over 8 eV ε₁ often grazes zero, so the plasmon can be many eV wide, and another zero could have counted. Its energy hasn't been tested against measurement."], "caution": "The crystal's structure or ground state is in some doubt; see the notes after the results.", "structure": {"origin_choice": 2, "cell": {"a": 5.206, "b": 10.06, "c": 17.794}, "sites": [["Mg", "16g", 0.125, 0.125, 0.0279], ["Ir", "16g", 0.125, 0.125, 0.4959], ["In", "16f", 0.125, 0.4733, 0.125]], "relaxed_in": "r²SCAN", "starting_structure": "a calculated one, made by putting other elements into a structure from the Materials Project or the Crystallography Open Database and relaxing it with the learned potential PET-OMat"}, "values": {"unscreened_plasma_energy_of_free_electrons_eV": 3.56, "least_unscreened_plasma_energy_over_polarisations_eV": 2.34, "polarisation_of_plasmon_and_onset": "along c", "lowest_plasmon_eV": 14.05, "interband_onset_eV": null, "reflectance_percent": {"450 nm": 39, "550 nm": 40, "633 nm": 42, "650 nm": 44}, "permittivity_at_633_nm": {"ε1": -0.38, "ε2": 8.9}, "interband_ε2": {"0.5 eV": 85, "0.75 eV": 35, "1 eV": 27, "1.25 eV": 19, "1.5 eV": 10, "2 eV": 8.8, "3 eV": 9.2, "5 eV": 9.8}, "plasmonic_quality_−ε1/ε2_at_633_nm": 0.04, "colour_CIELAB": {"L*": 69, "a*": 1, "b*": 1, "C*": 1}, "sunlight_absorbed_by_an_opaque_piece_percent": 45, "daylight_through_a_10_nm_film_percent": 42, "width_of_hyperbolic_range_eV": 0.0, "absorption_of_a_small_sphere_in_water_um2_per_um3": {"400 to 700 nm": 21, "700 to 1350 nm": 8.3}, "mean_interband_ε2_from_800_to_2500_nm": 30}, "ground_state": {"method": "r²SCAN", "program": "dft", "energy_above_hull_meV_per_atom": 57, "magnetic_order": "none"}, "notes_on_the_results": {"notes": ["The free electrons' plasma energy is 3.56 eV (3.7 along a, 2.3 along b and 4.4 along c). The plasmon is given for light polarised along c, where the crystal conducts best. That polarisation's ε₁ first rises through zero at 3.10 eV, but with an ε₂ of 8.4 that is too damped to count as a plasmon. The lowest zero that is sharp, or has little loss, is the plasmon at 14.05 eV.", "Up to 8 eV, the mean ε₂ of the transitions between bands has a local peak of 11 at 4.2 eV. For light polarised along c, the ε₂ of the transitions between bands is already over 1 at 0.3 eV, the lowest energy that is looked at, so no onset is given. A clear window, in which it stays under 1 just above the plasmon, is looked for only where the plasmon lies under 5 eV.", "At 633 nm, by axis, ε is 1.0 + 9.9i along a, 1.9 + 7.7i along b and −4.0 + 9.1i along c. Depending on the polarisation, it reflects 40% along a, 34% along b and 52% along c, a contrast of 18 points.", "Between 0.5 and 5 eV, a small sphere of it in water absorbs with its most prominent peak at 3.12 eV, where its cross-section for each volume is 29 μm² per μm³ and ε is 0.12 + 8.3i for the polarisation that absorbs most. By 5 eV that cross-section has risen further, to 55. The sphere's plasmon needs ε₁ near −3.5 and a small ε₂.", "From 1.78 eV to 3.10 eV, ε₁ is negative for one polarisation and positive for another, and that is the widest of several such stretches. But to count as hyperbolic it has to be larger in size than ε₂ in both, and no such range is 0.05 eV wide. Within that stretch it comes nearest at 2.01 eV, where ε is 1.5 + 9.8i along a, 2.4 + 7.6i along b and −3.1 + 9.5i along c.", "The remaining notes are on the crystal's structure and ground state.", "The crystal lies 57 meV per atom above another structure of this formula, one built by analogy with a form of MgRhIn, in space group P4_2/mmc."]}, "run_times": {"this_property": ["r²SCAN single point with independent-particle optics (12 atoms, 320 k-points, 160-point k-mesh for the optics, 170 bands, k·p interpolation between the k-points): 2.4 min on 4 vCPUs (AMD EPYC)."]}}